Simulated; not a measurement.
{"formula": "Li2CrTc3O8", "space_group": "R3m", "property": "orbital make-up of the electronic states", "method": {"name": "r²SCAN+U (U = 1 eV on Cr), with Löwdin's projections of the states", "program": "our DFT code", "known_error": "In our tests on eleven compounds of Cr to Ni, VASP's U, which acts on other orbitals than our DFT code's, gave the d states 1 to 9 points more of the valence edge, in one made the lowest empty state another band's, and moved the d states' centre up by up to 0.4 eV and the anion's p down by up to 0.6 in the five where those were compared, while another choice of orbitals often changes a share by 10 to 60% of itself."}, "notes": ["Our DFT code projects the states on free atoms' orbitals, made orthogonal by Löwdin's method, and our own script averages over energy, so counts and shares are approximate.", "A shell's centre is the mean energy of the middle 80% of its filled states, over all its element's atoms, and its marks are the means around their 10% and 90% points. Its count includes its share of the bonds, so a formally empty shell has one too.", "What a shell has below the lowest energy that is counted, as in the 2s bands of N, O and F, is left out, so its count can be short.", "Energies are from the valence-band top, and states are counted down to −12 eV. A shell may have gaps between its marks, so its centre is a mean and needn't be a level. Weight in a distant band can pull a mark far out, and the centre too.", "The U lowers the filled states of the shell that it acts on and raises the empty ones, so these figures depend on its size.", "The shares of the highest filled and the lowest empty state are means over any states that are degenerate with them. Those within 0.3 eV can differ, since a flatter band nearby can outweigh that state.", "The rest of the states lies in shells that aren't named, such as most elements' outer s, or in no orbital, as between the atoms. Most metals' empty p shells aren't projected on, so their neighbours' counts and shares take in part of that weight.", "The remaining notes are on the crystal's structure and ground state.", "r²SCAN+U can choose the wrong magnetic order, or give one to a crystal that really has none."], "caution": "The crystal's structure or ground state is in some doubt; see the notes after the results.", "values": {"filled_shells": {"Cr 3d": {"electrons_per_atom": 4.1, "centre_eV": -3.67, "lower_mark_eV": -7.1, "upper_mark_eV": -1.9}, "Tc 4d": {"electrons_per_atom": 5.0, "centre_eV": -4.6, "lower_mark_eV": -8.0, "upper_mark_eV": -1.0}, "O 2p": {"electrons_per_atom": 4.9, "centre_eV": -5.53, "lower_mark_eV": -7.8, "upper_mark_eV": -3.2}}, "shares_within_0.3_eV_of_the_valence_band_top_percent": {"Tc 4d": 68, "O 2p": 29, "the rest": 3}, "shares_within_0.3_eV_of_the_conduction_band_bottom_percent": {"Tc 4d": 84, "O 2p": 12, "Cr 3d": 3, "the rest": 1}, "shares_of_the_highest_filled_state_percent": {"Tc 4d": 65, "O 2p": 33, "the rest": 3}, "shares_of_the_lowest_empty_state_percent": {"Tc 4d": 84, "Cr 3d": 8, "O 2p": 7, "the rest": 1}, "other_spins_edge_below_the_valence_band_top_eV": 0.62, "other_spins_edge_above_the_conduction_band_bottom_eV": 0.4, "top_and_bottom_have_opposite_spins": false}, "structure": {"cell": {"a": 5.671, "c": 15.478}, "sites": [["Li", "3a", 0, 0, 0], ["Li", "3a", 0, 0, 0.2522], ["Cr", "3a", 0, 0, 0.6112], ["Tc", "9b", 0.1865, 0.8135, 0.4545], ["O", "3a", 0, 0, 0.3908], ["O", "3a", 0, 0, 0.8772], ["O", "9b", 0.1513, 0.8487, 0.6978], ["O", "9b", 0.178, 0.822, 0.1964]], "relaxed_in": "r²SCAN+U (U = 1 eV on Cr)", "starting_structure": "a guess, made by putting other elements into another crystal's structure, and relaxing or resizing it with learned potentials"}, "ground_state": {"method": "r²SCAN+U", "program": "our DFT code", "energy_above_hull_meV_per_atom": 0, "magnetic_order": "ferromagnetic"}, "notes_on_the_results": {"notes": ["The remaining notes are on the crystal's structure and ground state.", "The crystal's relaxation began in space group Cm with 14 atoms in the primitive cell, and ended within 0.03 Å of the higher symmetry of space group R3m.", "The electrons with a U may settle in several states, and this is the lowest that a search found in this cell.", "The crystal has moments on Tc, which has no U, and in our tests on such compounds so narrow a gap in r²SCAN+U was typically a seventh of HSE06's."]}, "run_times": {"this_property": ["Our DFT code, r²SCAN+U single point with density of states (14 atoms, 7×7×7 k-mesh, 14×14×14 k-mesh for the density of states, spin-polarised): 2.0 min on 16 vCPUs (Intel Xeon)."]}}